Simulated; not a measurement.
{"formula": "Ba2InO3Cl", "space_group": "P4/nmm", "property": "spin–orbit splittings at the band edges", "method": {"name": "r²SCAN with spin–orbit coupling", "program": "dft", "known_error": "In our tests on 11 semiconductors with no atom heavier than tellurium, r²SCAN's split-off energies were typically 5% under the measured ones (in Carrier and Wei, arXiv:cond-mat/0403409), while its gaps are usually too narrow, and its spin splittings have had only one test against measurement (Sakano et al., arXiv:1205.3005)."}, "notes": ["The bands, and so the gap, were made self-consistent with spin–orbit coupling, with no atom moved.", "The crystal has an inversion, which with time reversal keeps every level twofold, so no band's spins are split.", "The remaining notes are on the crystal's structure and ground state.", "The gap in r²SCAN is typically 20 to 30% too narrow, by our tests."], "values": {"r²SCAN_gap_without_the_coupling_eV": 2.65, "r²SCAN_gap_with_the_coupling_eV": 2.65, "valence_top_at": "M", "conduction_bottom_at": "Γ", "valence_spin_splitting_meV": 0, "valence_spin_splitting_coefficient_α_eV_Å": 0, "conduction_spin_splitting_meV": 0, "conduction_spin_splitting_coefficient_α_eV_Å": 0}, "structure": {"origin_choice": 2, "cell": {"a": 4.238, "c": 15.067}, "sites": [["Ba", "2c", 0.25, 0.25, 0.0946], ["Ba", "2c", 0.25, 0.25, 0.3511], ["In", "2c", 0.25, 0.25, 0.7868], ["O", "2c", 0.25, 0.25, 0.9255], ["O", "4f", 0.75, 0.25, 0.237], ["Cl", "2c", 0.25, 0.25, 0.5751]], "relaxed_in": "r²SCAN", "starting_structure": "a calculated one from the Materials Project"}, "ground_state": {"method": "r²SCAN", "program": "dft", "energy_above_hull_meV_per_atom": 0, "magnetic_order": "none"}, "notes_on_the_results": {"notes": ["Without the coupling, neither edge is a threefold level that lies clear of the other bands, so no split-off energy is given."]}, "run_times": {"this_property": ["r²SCAN+SOC single point with band energies (14 atoms, 32 k-points, with a search for the band edges over many further k-points): 13 s on 16 vCPUs (AMD EPYC)."]}}